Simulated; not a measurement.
{"formula": "Ti8PdSn2", "space_group": "C2/m", "property": "Bader charges", "method": {"name": "r²SCAN, with Bader's analysis of the density", "program": "our DFT code", "known_error": "In our tests on over 100 crystals, our DFT code's and VASP's mean charges of an element differed by 0.01 e in the median, and by about 0.3 e at most, in perchlorates, where our DFT code's match a calculation with all the electrons."}, "notes": ["Sites are numbered by element in the order of the structure's list, and are given only where an element's atoms differ by 0.05 e or more.", "A Bader charge is not an oxidation state: in a salt it's usually smaller, and in an alloy it also counts how the atoms share the space.", "Our own script averages the atoms' charges, and gives any maximum of the density on a bond between two like atoms of a non-metal or metalloid to those atoms.", "Electrons between the atoms, as in an electride, count as an atom's unless the density has a maximum there.", "The values leave out spin–orbit coupling.", "The remaining notes are on the crystal's structure and ground state.", "r²SCAN can give a metal moments that are too large, or that the real one lacks, and can choose the wrong order."], "caution": "The crystal's structure or ground state is in some doubt; see the notes after the results.", "values": {"mean_charges_e": {"Ti": 0.58, "Pd": -1.66, "Sn": -1.51}, "charges_of_unlike_sites_e": {"Ti1": 0.64, "Ti2": 0.47, "Ti3": 0.6, "Ti4": 0.62}, "mean_basin_volumes_Å3": {"Ti": 14.5, "Pd": 23.5, "Sn": 27.5}}, "structure": {"cell": {"a": 15.427, "b": 4.663, "c": 5.407, "beta": 91.94}, "sites": [["Ti", "4i", 0.0852, 0, 0.5596], ["Ti", "4i", 0.1654, 0, 0.119], ["Ti", "4i", 0.2672, 0, 0.6602], ["Ti", "4i", 0.4559, 0, 0.7196], ["Pd", "2a", 0, 0, 0], ["Sn", "4i", 0.3511, 0, 0.19]], "relaxed_in": "r²SCAN", "starting_structure": "a calculated one from the Alexandria database"}, "ground_state": {"method": "r²SCAN", "program": "our DFT code", "energy_above_hull_meV_per_atom": 64, "magnetic_order": "antiferromagnetic"}, "notes_on_the_results": {"notes": ["The remaining notes are on the crystal's structure and ground state.", "Against the structure on which the magnetic orders were first compared, the lowest one's relaxation strains the crystal by up to 1.4% and shifts atoms by up to 0.06 Å."]}, "run_times": {"this_property": ["Our DFT code, r²SCAN single point with Bader charges (11 atoms, 480 k-points, spin-polarised): 83 s on 16 vCPUs (AMD EPYC)."]}}